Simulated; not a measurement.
{"formula": "Mg3As2", "space_group": "Ia-3", "property": "point defect", "of": {"defect": "Mg vacancy"}, "method": {"name": "HSE06 supercell at one k-point, with the atoms held where r²SCAN left them after a search in PBEsol, and corrected for its size", "program": "VASP 6.6.1, with our DFT code for the band gap and the permittivities, and pydefect 0.10.1 for the correction", "known_error": "This sort of defect wasn't checked systematically, but donors' levels deeper than 0.1 eV were 0.3 eV from measured ones on average, and anion vacancies' 0.5 eV; it binds localised holes less deeply than our study in r²SCAN, by up to 2 eV in the widest gaps."}, "notes": ["At a charge of 0 or above, the vacancy's holes can bond the anions around it in many ways. So further starting structures brought those anions together, or moved one towards the empty site. The most promising new structures, if any, were also relaxed in r²SCAN, and count where it finds them clearly lower. A still lower one isn't ruled out.", "The remaining notes are on the crystal's structure and ground state.", "The gap in r²SCAN is typically 20 to 30% too narrow, by our tests."], "caution": "Some of these results are doubtful; see the notes after them.", "structure": {"cell": {"a": 12.362}, "sites": [["Mg", "48e", 0.105, 0.1357, 0.6295], ["As", "8a", 0, 0, 0], ["As", "24d", 0.2722, 0, 0.25]], "relaxed_in": "r²SCAN", "starting_structure": "a calculated one from the Materials Project"}, "values": {"host_band_gap_eV": 2.05, "stable_charges": [2, -1, -2], "further_charges_may_be_stable": true, "transition_levels": [{"charges": "+2/-1", "above_valence_band_eV": 0.37, "below_conduction_band_eV": 1.68}, {"charges": "-1/-2", "above_valence_band_eV": 0.72, "below_conduction_band_eV": 1.33}]}, "ground_state": {"method": "r²SCAN", "program": "our DFT code", "energy_above_hull_meV_per_atom": 0, "magnetic_order": "none"}, "notes_on_the_results": {"notes": ["Charges from +4 to −2 were calculated, in a supercell of 80 atoms whose images lie 12.4 Å apart. There, at one mean-value k-point, away from Γ, VASP relaxed 35 defect structures with PBEsol, and then, with r²SCAN, the best at each charge that the defect held. A relaxation stops, often at its first step in the second functional, once it is predicted to gain under 4 meV more in the first or 8 meV in the second, and that gain is counted. One that runs out of steps may have up to 50 meV left. The size correction (after Kumagai and Oba) uses a static permittivity of 11.7.", "VASP then ran HSE06 on five of the defect's structures and on the perfect cell, with the atoms held. Those are the states that were stable in r²SCAN or might become so, and the hybrid hasn't tested any other charge. The valence-band top is the perfect cell's highest level, moved by r²SCAN's step from its k-point to the true top, and the gap of 2.1 eV is HSE06's by our DFT code.", "As the Fermi level rises through the gap, the defect's charge goes from +2 to −1, then −2. (+2/−1) lies 0.37 eV above the valence-band top and 1.68 eV below the conduction-band bottom. It takes more than one electron at once (negative U), and there the charge +1 lies at most 0.74 eV higher (as −1 with free holes) and 0 lies 0.04 eV higher. (−1/−2) lies 0.72 eV above the valence-band top and 1.33 eV below the conduction-band bottom.", "Counting from the valence-band top, the study from r²SCAN's energies, in the same gap, has (+2/−1) unsettled at 0.24 eV; (−1/−2) at 0.93 eV. That study's energy at a charge of −1 isn't plain r²SCAN's, whose self-interaction tends to spread a carrier. The trapped hole's energy is taken from its orbital, as calculated in the same structure without that carrier. Not all of that study's levels are settled.", "At a charge of −2, its 4 nearest As (at first 2.61 to 2.71 Å away) move about 0.05 Å outwards. At a charge of −1, with one unpaired electron and 57% of the atoms' spin on one As, its 4 nearest As (at first 2.61 to 2.71 Å away) move about 0.05 Å outwards. At a charge of +2, one As atom nearby moves 2.5 Å, into the empty site, and then has 3 As at 2.59 to 2.68 Å.", "With self-interaction taken out, the study in r²SCAN traps a hole 0.93 eV from the valence-band top, at a charge of −1. Methods can differ by half an eV or more on such a carrier, even on one structure.", "At a charge of +2 it has in effect become As on Mg's site beside a vacancy of As. No barrier to that change was calculated, so a plain vacancy may persist, with other levels. Only the nearest neighbours are listed, so longer bonds may be left out."]}, "run_times": {"this_property": ["Our DFT code, r²SCAN single point (40 atoms, 3×3×3 k-mesh): 24 s on 4 vCPUs (Intel Xeon).", "Our DFT code, HSE06 single point (40 atoms, 2×2×2 k-mesh): 64 s on 32 vCPUs (Intel Xeon).", "Our DFT code, r²SCAN single point with band energies (40 atoms, 3×3×3 k-mesh, bands at 4 k-points): 10 s on 16 vCPUs (Intel Xeon).", "Our DFT code, r²SCAN DFPT Γ-point phonons, permittivity and Born charges with their ground state (40 atoms, 3×3×3 k-mesh, further k-points of its own for the field's response): 2.6 min on 16 vCPUs (AMD EPYC).", "pydefect, finite-size charge corrections, 43 runs: 2 to 8 s each on 4 vCPUs, summing to 1.9 min.", "Its runs, timed or not, include those on the perfect crystal, and the semilocal search for the defect's structures."]}}